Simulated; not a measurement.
{"formula": "Ba5Bi2OS", "space_group": "P4/mmm", "property": "spin–orbit splittings at the band edges", "method": {"name": "r²SCAN with spin–orbit coupling", "program": "dft", "known_error": "In our tests on 11 semiconductors with no atom heavier than tellurium, r²SCAN's split-off energies were typically 5% under the measured ones (in Carrier and Wei, arXiv:cond-mat/0403409), while its gaps are usually too narrow, and its spin splittings have had only one test against measurement (Sakano et al., arXiv:1205.3005)."}, "notes": ["The bands, and so the gap, were made self-consistent with spin–orbit coupling, with no atom moved.", "The crystal has an inversion, which with time reversal keeps every level twofold, so no band's spins are split.", "The remaining notes are on the crystal's structure and ground state.", "The ground state's two gaps alone don't show whether spin–orbit coupling has inverted the bands.", "Without spin–orbit coupling, the gap in r²SCAN+rVV10 of a compound of Pb, Bi or Po can be far wider than the real one, as it is in PbTe and Bi₂Te₃.", "With spin–orbit coupling a gap in r²SCAN+rVV10 is usually too narrow, unless the bands are inverted, so it needn't be nearer the real one than the gap without."], "caution": "Some of these results are doubtful; see the notes after them.", "structure": {"cell": {"a": 5.168, "c": 12.419}, "sites": [["Ba", "1a", 0, 0, 0], ["Ba", "2e", 0, 0.5, 0.5], ["Ba", "2h", 0.5, 0.5, 0.2436], ["Bi", "2g", 0, 0, 0.2889], ["O", "1d", 0.5, 0.5, 0.5], ["S", "1c", 0.5, 0.5, 0]], "relaxed_in": "r²SCAN+rVV10", "starting_structure": "a calculated one from the Alexandria database"}, "values": {"r²SCAN_gap_without_the_coupling_eV": 0.8, "r²SCAN_gap_with_the_coupling_eV": 0.28, "valence_top_at": "Γ", "conduction_bottom_at": "Γ", "valence_spin_splitting_meV": 0, "valence_spin_splitting_coefficient_α_eV_Å": 0, "conduction_spin_splitting_meV": 0, "conduction_spin_splitting_coefficient_α_eV_Å": 0}, "ground_state": {"method": "r²SCAN+rVV10", "program": "dft", "energy_above_hull_meV_per_atom": 73, "magnetic_order": "none"}, "notes_on_the_results": {"notes": ["In so narrow a gap the coupling may have inverted the bands, which this calculation doesn't check.", "Without the coupling, neither edge is a threefold level that lies clear of the other bands, so no split-off energy is given."]}, "run_times": {"this_property": ["r²SCAN single point, 2 runs (9 atoms): 8 s (32 k-points) and 11 s (147 k-points) on 4 vCPUs (AMD EPYC).", "r²SCAN single point with band energies, 2 runs (9 atoms, 72 k-points): 10 s (bands at 3 k-points) and 25 s (bands at 63 k-points) on 4 vCPUs (AMD EPYC).", "r²SCAN+SOC single point with band energies (9 atoms, 64 k-points, with a search for the band edges over many further k-points): 17 s on 16 vCPUs (AMD EPYC).", "Together these used 8.1 vCPU-minutes."]}}